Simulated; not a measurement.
{"formula": "WMo2Te4Se2", "space_group": "P3m1", "property": "refractive index and optical absorption", "method": {"name": "r²SCAN with spin–orbit coupling, by independent particles, with the shift that would give HSE06's gap without the coupling, and without excitons, local fields or phonons", "program": "dft"}, "notes": ["Optical spectrum by independent particles, in the DFT code with r²SCAN and spin–orbit coupling, on the structure that r²SCAN+rVV10 relaxed, without excitons, local fields or phonons. Each transition is smeared by 0.1 eV, which limits how well an onset is placed.", "The remaining notes are on the crystal's structure and ground state.", "With spin–orbit coupling a gap in r²SCAN+rVV10 is usually too narrow, so it needn't be nearer the real one than the gap without."], "caution": "Some of these results are doubtful; see the notes after them.", "values": {"refractive_index_at_589_nm": null, "onset_of_direct_absorption_at_1_per_μm_eV": null}, "structure": {"cell": {"a": 3.457, "c": 21.42}, "sites": [["W", "1a", 0, 0, 0], ["Mo", "1b", "1/3", "2/3", 0.3167], ["Mo", "1b", "1/3", "2/3", 0.6646], ["Te", "1a", 0, 0, 0.5794], ["Te", "1a", 0, 0, 0.7499], ["Te", "1b", "1/3", "2/3", 0.0855], ["Te", "1b", "1/3", "2/3", 0.9144], ["Se", "1a", 0, 0, 0.2415], ["Se", "1a", 0, 0, 0.3919]], "relaxed_in": "r²SCAN+rVV10", "starting_structure": "a calculated one from the Alexandria database"}, "ground_state": {"method": "r²SCAN+rVV10", "program": "dft", "energy_above_hull_meV_per_atom": 65, "magnetic_order": "none"}, "notes_on_the_results": {"notes": ["Those differ slightly, which adds to the error of any difference between the runs, and can by itself fail a check.", "Since the unshifted direct gap with the coupling is so narrow, none of the figures in these notes is given as a value.", "Every transition is moved up by 0.23 eV, which without the coupling would make the least direct gap 0.48 eV, as in HSE06. The coupling narrows r²SCAN's least direct gap by 0.23 eV, to 0.02 eV, which the shift makes 0.24 eV. The band gap is taken as 0.24 eV too, since the change in r²SCAN's would leave the one in HSE06 at 0.28 eV, above that direct gap.", "Averaged over polarisations, absorption reaches 1 per μm (10⁴ cm⁻¹) at 1.27 eV, which is 1.03 eV above the band gap of 0.24 eV, and 10 per μm at 1.60 eV. At 589 nm (2.10 eV) it is 29 per μm. Direct absorption that is under 1 per μm, but can still matter in a thick piece, begins at the least direct gap of 0.24 eV.", "Some polarisation reaches 1 per μm at 1.25 eV, and at 1.53 eV all of them do, a spread of 0.27 eV. By axis, it is first reached at 1.25 eV across c and 1.53 eV along c.", "Up to 7 eV, the mean ε₂, smoothed by 0.1 eV, has peaks of 15 at 2.8 eV and 15 at 4.8 eV.", "With the ions held, the mean permittivity is 14.47 in the static limit, for a long-wave index of 3.80 and a birefringence of 0.867. At 589 nm the mean refractive index is 4.36 (4.70 across c and 3.66 along c), with a birefringence of 1.034. That photon's energy lies above the direct gap, so the index there is the real part of a complex one, and can change fast with the wavelength. The mean index doesn't rise from 656 nm to 486, where it is 4.55 and 4.01, so it has no Abbe number.", "Sunlight (AM1.5G) offers 69.0 mA/cm² above the band gap of 0.24 eV, of which a film 500 nm thick on a mirror, with no reflection at its front, absorbs 39.1. With only the radiative loss of a perfect absorber with that gap, the film's efficiency would be 1.2%.", "Without the coupling, by the same functional and shift, absorption would reach 1 per μm at 1.34 eV, which is 0.86 eV above its band gap of 0.48 eV; the spread between polarisations would be 0.39 eV; at 589 nm the absorption would be 34 per μm and the index 4.41; the film's efficiency would be 6.9%.", "Local fields would lower the index and the absorption most for light polarised perpendicular to its layers. The shift exceeds the unshifted direct gap with the coupling, so the strength of the absorption near the edge is uncertain. The coupling could be strong enough here to have inverted the bands, which this crystal's symmetry wouldn't show. If it has, this isn't an ordinary insulator's spectrum. With the coupling the unshifted direct gap is under 0.15 eV. In this sum one k-point at so narrow a gap stands for its whole cell of the mesh, or is missed, so the absorption near the edge and the permittivity can be out several times over.", "The remaining notes are on the crystal's structure and ground state.", "Another structure of this formula, one from the Materials Project in space group P3m1 too but with its atoms arranged differently, lies 24 meV per atom below the crystal.", "In r²SCAN+rVV10, a gap as narrow as this crystal's is often half the real one, or less."], "on_the_method": {"known_error": "Our tests don't cover a spectrum that fails its checks."}}, "run_times": {"this_property": ["r²SCAN single point, 2 runs (9 atoms): 11 s (98 k-points) and 17 s (225 k-points) on 4 vCPUs (Intel Xeon).", "r²SCAN single point with band energies, 2 runs (9 atoms, 144 k-points): 14 s (bands at 10 k-points) and 33 s (bands at 78 k-points) on 4 vCPUs (Intel Xeon).", "HSE06 single point with band energies, 2 runs (9 atoms, 144 k-points, bands at 3 k-points): 60 to 81 s each on 16 vCPUs (AMD EPYC).", "HSE06 single point (9 atoms, 144 k-points): 34 s on 16 vCPUs (AMD EPYC).", "r²SCAN+SOC single point with band energies (9 atoms, 144 k-points, with a search for the band edges over many further k-points): 61 s on 16 vCPUs (AMD EPYC).", "r²SCAN+SOC ground state and band symmetries (9 atoms, 128 k-points): 68 s on 16 vCPUs (AMD EPYC).", "r²SCAN+SOC single point with independent-particle optics (9 atoms, 225 k-points, 6,075-point k-mesh for the optics, 250 bands): 12 min on 16 vCPUs (AMD EPYC).", "r²SCAN single point with independent-particle optics (9 atoms, 225 k-points, 6,075-point k-mesh for the optics, 125 bands): 2.1 min on 16 vCPUs (AMD EPYC).", "r²SCAN single point with independent-particle optics (9 atoms, 200 k-points, 56 empty bands, k·p interpolation between the k-points): 20 min on 4 vCPUs (Intel Xeon).", "Together these used 6.5 vCPU-hours."]}}